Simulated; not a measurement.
{"formula": "CsRbAg2Br4", "space_group": "P4/mmm", "property": "effective masses", "method": {"name": "r²SCAN+rVV10 without spin–orbit coupling or phonons, as the bare bands' conductivity masses, averaged over each edge's carriers at 300 K", "program": "The DFT code and BoltzTraP2 26.3.1"}, "notes": ["A carrier's mass is the harmonic mean over directions.", "The distance to the next band is the least at one k-point, among the states within 0.1 eV of the edge.", "Values are capped at 50 mₑ. A heavier mass is only rough, and the interpolation's noise can make it far too light.", "The remaining notes are on the crystal's structure and ground state.", "r²SCAN+rVV10 puts Cu's and Ag's filled d levels too high, so such a compound's gap is typically 1 to 2 eV too narrow, and can close."], "caution": "Some of these results are doubtful; see the notes after them.", "structure": {"cell": {"a": 5.493, "c": 8.824}, "sites": [["Cs", "1a", 0, 0, 0], ["Rb", "1b", 0, 0, 0.5], ["Ag", "2h", 0.5, 0.5, 0.3229], ["Br", "4i", 0, 0.5, 0.2718]], "relaxed_in": "r²SCAN+rVV10", "starting_structure": "a calculated one from the Alexandria database"}, "values": {"electron_mass_mₑ": 0.34, "electron_masses_by_direction_mₑ": {"in the ab plane": 0.26, "along c": 0.9}, "electron_density_of_states_mass_mₑ": 0.38, "effective_density_of_conduction_states_at_300_K_per_cm3": 5.8e+18, "conduction_bottom_at": "Γ", "distance_to_the_next_conduction_band_eV": 1.52, "hole_mass_mₑ": 0.62, "hole_masses_by_direction_mₑ": {"in the ab plane": 0.41, "along c": "over 50"}, "hole_density_of_states_mass_mₑ": 1.7, "effective_density_of_valence_states_at_300_K_per_cm3": 5.7e+19, "valence_top_at": "M", "distance_to_the_next_valence_band_eV": 0.01}, "ground_state": {"method": "r²SCAN+rVV10", "program": "dft", "energy_above_hull_meV_per_atom": 70, "magnetic_order": "none"}, "notes_on_the_results": {"notes": ["Holes, whose edge lies at M: 0.41 mₑ in the ab plane and 110 along c, with a harmonic mean of 0.62. Their density-of-states mass, with all bands and valleys, is 1.74 mₑ. At the edge's own wavevector, the next band lies 0.03 eV lower. Among the states within 0.1 eV of the edge, that vertical distance falls to about 0.01 eV.", "The gap of these bands, 0.56 eV, is well under HSE06's with spin–orbit coupling, 1.31, so a light band's mass is probably too light.", "The remaining notes are on the crystal's structure and ground state.", "The crystal's relaxation moved far from the starting structure."], "on_the_method": {"known_error": "These bands' gap is far from HSE06's, which our tests don't cover, and a light band's mass can then be off by a factor of two or more."}}, "run_times": {"this_property": ["r²SCAN+rVV10 single point with band energies, 2 runs (8 atoms, 96 k-points): 8 s (bands at 1 k-point) and 24 s (bands at 30 k-points) on 4 vCPUs (Intel Xeon).", "r²SCAN+rVV10 single point with band energies, 5 runs (8 atoms, 96 k-points): from 4 s (bands at 184 k-points) to 15 s (bands at 320 k-points) on 16 vCPUs, summing to 38 s.", "BoltzTraP2, band interpolation and Boltzmann transport (8 atoms, 3 bands, 449 irreducible k-points): 8 s on 4 vCPUs (Intel Xeon).", "Together these used 13 vCPU-minutes."]}}